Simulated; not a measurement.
{"formula": "BeSiAsP", "space_group": "Cc", "property": "point defect", "of": {"defect": "Be on Si's site"}, "method": {"name": "HSE06 supercell at one k-point, with the atoms held where r²SCAN left them after a search in PBEsol, and corrected for its size", "program": "VASP 6.6.1, with our DFT code for the band gap and the permittivities, and pydefect 0.10.1 for the correction", "known_error": "This sort of defect wasn't checked systematically, but donors' levels deeper than 0.1 eV were 0.3 eV from measured ones on average, and anion vacancies' 0.5 eV."}, "notes": ["Charges from 0 to −2 were calculated, in a supercell of 48 atoms whose images lie 9.8 Å apart. There, at one mean-value k-point, away from Γ, VASP relaxed seven defect structures with PBEsol, and then, with r²SCAN, the best at each charge that the defect held. A relaxation stops, often at its first step in the second functional, once it is predicted to gain under 4 meV more in the first or 8 meV in the second, and that gain is counted. One that runs out of steps may have up to 50 meV left. The size correction (after Kumagai and Oba) uses a static permittivity of 10.1 to 10.5 by axis.", "Only the nearest neighbours are listed, so longer bonds may be left out.", "The remaining notes are on the crystal's structure and ground state.", "The gap in r²SCAN is typically 20 to 30% too narrow, by our tests."], "caution": "Some of these results are doubtful; see the notes after them.", "structure": {"cell": {"a": 7.39, "b": 7.39, "c": 6.372, "beta": 125.22}, "sites": [["Be", "4a", 0, 0.133, 0], ["Si", "4a", 0.0134, 0.3807, 0.4999], ["As", "4a", 0.1241, 0.1164, 0.7501], ["P", "4a", 0.1392, 0.3685, 0.2499]], "relaxed_in": "r²SCAN", "starting_structure": "a calculated one from the Open Quantum Materials Database"}, "values": {"host_band_gap_eV": 1.71, "stable_charges": [0, -1, -2], "further_charges_may_be_stable": true, "transition_levels": [{"charges": "0/-1", "above_valence_band_eV": null, "below_conduction_band_eV": null}, {"charges": "-1/-2", "above_valence_band_eV": null, "below_conduction_band_eV": null}]}, "ground_state": {"method": "r²SCAN", "program": "our DFT code", "energy_above_hull_meV_per_atom": 4, "magnetic_order": "none"}, "notes_on_the_results": {"notes": ["VASP then ran HSE06 on three of the defect's structures and on the perfect cell, with the atoms held. Those are the states that were stable in r²SCAN or might become so, and the hybrid hasn't tested any other charge. The valence-band top is the perfect cell's highest level, moved by r²SCAN's step from its k-point to the true top, and the gap of 1.7 eV is HSE06's by our DFT code.", "A carrier is widely spread in the hybrid. In so small a cell its exchange with itself and the size correction then make its level too deep, so that isn't settled. In our tests such acceptors came out 0.15 to 0.35 eV deeper than measured.", "As the Fermi level rises through the gap, the defect's charge goes from 0 to −1, then −2. (0/−1) isn't settled, and came out 0.41 eV above the valence-band top and 1.30 eV below the conduction-band bottom. (−1/−2) isn't settled, and came out 0.76 eV above the valence-band top and 0.95 eV below the conduction-band bottom. No positive state was found to be stable in the gap.", "Counting from the valence-band top, the study from r²SCAN's energies, in the same gap, has (0/−1) at 0.25 eV; (−1/−2) at 0.59 eV.", "At a charge of −2, it has 2 P at 2.17 Å and 2 As at 2.26 Å, where Si had 2 P at 2.26 Å and 2 As at 2.35 Å. At a charge of −1, with one unpaired electron, it has 2 P at 2.16 to 2.20 Å and 2 As at 2.23 to 2.31 Å, where Si had 2 P at 2.26 Å and 2 As at 2.35 Å. At a charge of 0, it has 2 P at 2.14 to 2.22 Å and 2 As at 2.21 to 2.35 Å, where Si had 2 P at 2.26 Å and 2 As at 2.35 Å.", "At a charge of 0 and −1 a carrier has a wide orbital, which in so small a cell gains up to 0.15 eV too much by exchange with itself, so it may be bound that much less.", "No run was made at a positive charge, since the search stops where PBEsol shows no level of the defect's own for more holes, so such a state isn't ruled out."]}, "run_times": {"this_property": ["Our DFT code, r²SCAN single point (8 atoms, 75 k-points): 9 s on 4 vCPUs (AMD EPYC).", "Our DFT code, HSE06 single point with band energies, 2 runs (8 atoms, 5×5×5 k-mesh): 47 s (bands at 1 k-point) and 58 s (bands at 2 k-points) on 16 vCPUs (AMD EPYC).", "Our DFT code, r²SCAN single point with band energies (8 atoms, 128 k-points, bands at 4 k-points): 12 s on 4 vCPUs (AMD EPYC).", "Our DFT code, r²SCAN DFPT Γ-point phonons, permittivity and Born charges with their ground state (8 atoms, 147 k-points, 686-point k-mesh for the density and further k-points of its own for the field's response): 75 s on 16 vCPUs (AMD EPYC).", "pydefect, finite-size charge corrections, 7 runs: 2 to 3 s each on 4 vCPUs, summing to 15 s.", "Its runs, timed or not, include those on the perfect crystal, and the semilocal search for the defect's structures."]}}